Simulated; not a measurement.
{"series": "MoO(OH)Br2* → MoOBr2* + OH*, on the clean faces of conductors", "what_changes": "the face", "about": "These values are gathered from the members' own records, and the series may have further members that aren't given here. A pair of members is compared in the methods that have both. The methods disagree on it if two put it in opposite orders, each by more than any stated margin, and it's otherwise too close to tell if one is within that margin. Signs are counted likewise. A percentage is null where the mean size is within the margin. Agreement between methods doesn't show that they're right.", "quantities": [{"quantity": "the reaction's energy, in eV", "methods_and_checks": ["Plane-wave PAW DFT. rev-vdW-DF2 made the structures and vibrations, from starts that learned potentials proposed, and r²SCAN+rVV10, optB88-vdW and RPBE are single points on those structures. optB88-vdW is close kin to rev-vdW-DF2, so their agreement shows little, and RPBE has no dispersion, so it binds large fragments too weakly. A star marks what is adsorbed. Each fragment is alone in its cell on a clean face, where a film that grows is crowded and rough. Energies are electronic, with no zero-point energy unless they say so. Against 9 binding energies of H, O and small molecules on Ru, Rh and Ir, derived from measurements, the mean absolute error was 0.33 eV (29% of the mean size) in rev-vdW-DF2, 0.49 (43%) in r²SCAN+rVV10, 0.33 (29%) in optB88-vdW and 0.29 (25%) in RPBE. In rev-vdW-DF2, all of them were too strong. RPBE's error is mostly that of NH₃ and two alkanes, which it binds too weakly or not at all. In rev-vdW-DF2, 7 differences between them of over 0.2 eV (0.61 on average) were 25% off, and 100% had the right sign. So rev-vdW-DF2 missed our pass mark (0.2 eV and 25%, with differences under 50% off and 85% right in sign). Trends between faces are barely tested. No measured case had a halogen, a precursor or a large ligand, or was on Mo or a compound. In all 26 whole reactions that were checked against tabulated enthalpies (of metal halides, carbonyls and RuO₄), all four methods put the way from the gaseous precursor to the film too far uphill, by a mean 1.6 to 1.9 eV a molecule (47% to 57% of the mean size). Their spread doesn't show this error, and how it's shared among the steps is unknown."], "members": [{"member": "Mo(110)", "rev-vdW-DF2": -0.02, "r²SCAN+rVV10": -0.07, "optB88-vdW": -0.01, "RPBE": -0.07}, {"member": "Mo(111)", "rev-vdW-DF2": -0.27, "r²SCAN+rVV10": -0.24, "optB88-vdW": -0.33, "RPBE": -0.58}, {"member": "Mo(321)", "note": "MoOBr2* has a pose 0.39 eV lower in rev-vdW-DF2 that counts as broken, though its Mo–Br distance is only 3.41 Å, so its energy depends on where a bond is taken to end.", "rev-vdW-DF2": -0.51, "r²SCAN+rVV10": -0.58, "optB88-vdW": -0.53, "RPBE": -0.61}, {"member": "Mo₃Si(110)", "rev-vdW-DF2": -0.03, "r²SCAN+rVV10": 0.03, "optB88-vdW": -0.03, "RPBE": -0.2}, {"member": "Mo₅Si₃(110)", "rev-vdW-DF2": -0.23, "r²SCAN+rVV10": -0.24, "optB88-vdW": -0.2, "RPBE": -0.09}, {"member": "hexagonal MoSi₂(10-11)", "r²SCAN+rVV10": -0.88, "RPBE": -0.83}, {"member": "tetragonal MoSi₂(110)", "rev-vdW-DF2": 0.06, "r²SCAN+rVV10": -0.02, "optB88-vdW": 0.01, "RPBE": 0.17}, {"member": "tetragonal MoSi₂(112)", "rev-vdW-DF2": -0.62, "r²SCAN+rVV10": -0.73, "optB88-vdW": -0.61, "RPBE": -0.86}, {"member": "β-Mo₂N(001)", "rev-vdW-DF2": 0.87, "r²SCAN+rVV10": 0.95, "optB88-vdW": 0.87, "RPBE": 0.82}]}, {"quantity": "the barrier, as the rise from the reactants to the highest of them, the top and the products, in eV", "methods_and_checks": ["Plane-wave PAW DFT. rev-vdW-DF2 made the structures and vibrations, from starts that learned potentials proposed, and r²SCAN+rVV10, optB88-vdW and RPBE are single points on those structures. optB88-vdW is close kin to rev-vdW-DF2, so their agreement shows little, and RPBE has no dispersion, so it binds large fragments too weakly. A star marks what is adsorbed. Each fragment is alone in its cell on a clean face, where a film that grows is crowded and rough. Energies are electronic, with no zero-point energy unless they say so. Against 15 barriers of small molecules on Ru, Rh, Ir and NiAl, derived from measurements (three are those of functionals that match molecular beams, one of them RPBE), the mean absolute error was 0.41 eV (46% of the mean size) in rev-vdW-DF2, 0.50 (55%) in r²SCAN+rVV10, 0.35 (39%) in optB88-vdW and 0.16 (18%) in RPBE. On average rev-vdW-DF2 put the 7 from the gas 0.56 eV (77%) too low, the 5 splittings on the surface 0.29 eV (31%) too low and the 3 recombinations 0.28 eV (22%) too high. In rev-vdW-DF2, 29 differences between them of over 0.2 eV (0.87 on average) were 58% off, and 86% had the right sign. So rev-vdW-DF2 missed our pass mark (0.2 eV and 25%, with differences under 50% off and 85% right in sign). RPBE met it. Trends between faces are barely tested. No measured case had a halogen, a precursor or a large ligand, or was on Mo or a silicide. In all 26 whole reactions that were checked against tabulated enthalpies (of metal halides, carbonyls and RuO₄), all four methods put the way from the gaseous precursor to the film too far uphill, by a mean 1.6 to 1.9 eV a molecule (47% to 57% of the mean size). Their spread doesn't show this error, and how it's shared among the steps is unknown."], "members": [{"member": "Mo(110)", "note": "Further bonds part past its top.", "r²SCAN+rVV10": 0.98, "RPBE": 0.88}, {"member": "Mo(111)", "rev-vdW-DF2": 0.29, "r²SCAN+rVV10": 0.35, "optB88-vdW": 0.25, "RPBE": 0.2}, {"member": "Mo(321)", "note": "Further bonds part past its top. MoOBr2* has a pose 0.39 eV lower in rev-vdW-DF2 that counts as broken, though its Mo–Br distance is only 3.41 Å, so its energy depends on where a bond is taken to end.", "rev-vdW-DF2": 0.27, "r²SCAN+rVV10": 0.25, "optB88-vdW": 0.29, "RPBE": 0.27}, {"member": "Mo₃Si(110)", "rev-vdW-DF2": 0.34, "r²SCAN+rVV10": 0.39, "optB88-vdW": 0.33, "RPBE": 0.25}, {"member": "Mo₅Si₃(110)", "rev-vdW-DF2": 0.36, "r²SCAN+rVV10": 0.4, "optB88-vdW": 0.32, "RPBE": 0.22}, {"member": "hexagonal MoSi₂(10-11)", "rev-vdW-DF2": 0.32, "r²SCAN+rVV10": 0.53, "optB88-vdW": 0.29, "RPBE": 0.29}, {"member": "tetragonal MoSi₂(110)", "rev-vdW-DF2": 0.69, "r²SCAN+rVV10": 0.67, "optB88-vdW": 0.68, "RPBE": 0.84}, {"member": "tetragonal MoSi₂(112)", "note": "The top moves an atom of the slab by 0.87 Å, so it doesn't simply lie on the face as that was cut.", "rev-vdW-DF2": 0.18, "r²SCAN+rVV10": 0.17, "optB88-vdW": 0.16, "RPBE": 0.08}, {"member": "β-Mo₂N(001)", "rev-vdW-DF2": 1.0, "r²SCAN+rVV10": 1.02, "optB88-vdW": 0.98, "RPBE": 0.94}]}]}